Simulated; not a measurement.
{"step": "CHNH2* → CNH2* + H*", "face": "β-Mo₂N(001)", "about": "Part of a network of reactions for the thermal atomic layer deposition of Mo2N on itself. The slab was cut from the crystal at rev-vdW-DF2's lattice (a = 4.244, c = 7.987 Å), and is 10.3 Å thick, with its lowest 67% of atoms held and Mo and N outermost. In rev-vdW-DF2 it had the lowest surface energy of 12 endings with the film's own formula, of 8 low-index faces that aren't polar, each in its smallest cell. In rev-vdW-DF2's tests of this slab with Cl, CO and an adatom, a finer k-mesh than the energies' moved an energy of adsorption by up to 0.03 eV (1.3%), a wider cell (where the site was the same) by 0.01 eV (0.4%), and more held layers by 0.01 eV (0.6%), where the percentages are of those energies' mean size. In rev-vdW-DF2 3.5% of the bulk crystal's phonon modes are imaginary, down to 125i cm⁻¹, so it may distort, though this slab didn't. By that functional's static energies this ending would take up more N wherever the film is stable, so a lone fragment here binds to a face that would probably be partly covered. Vibrations are taken on a rigid slab, so by the reduced mass the stretch of a bond to one of its N, other than H's, can be a quarter or more too low. The film is taken to be this form of the crystal, though it may grow in another, or be amorphous.", "method": "Plane-wave PAW DFT in our DFT code. rev-vdW-DF2 made the structures and vibrations, from starts that learned potentials proposed, and r²SCAN+rVV10, optB88-vdW and RPBE are single points on those structures. optB88-vdW is close kin to rev-vdW-DF2, so their agreement shows little, and RPBE has no dispersion, so it binds large fragments too weakly. A star marks what is adsorbed. Each fragment is alone in its cell on a clean face, where a film that grows is crowded and rough. Energies are electronic, with no zero-point energy unless they say so. The slab is Mo72N36, with its lowest 72 atoms held, in a cell of 1.08 nm² by 25 Å, with a dipole correction. Its k-mesh is 2×2 shifted for structures and 3×3 shifted for energies, which are extrapolated from a Gaussian smearing of 0.2 eV. Each energy had a search for lower electronic states. rev-vdW-DF2's also tested for a magnet, and the other methods have spin only where it found one. Wavenumbers are with the slab held still, so by the reduced mass the stretch of a bond to one of its atoms is too low, by up to about half where that atom is much the lighter. Reactants and products are each at their lowest found, and apart, from runs that aren't among those timed here. Atoms count as bonded within 1.22 times the sum of their covalent radii plus 0.1 Å, and hollows of different stacking aren't told apart.", "search": "The learned potential PET-MAD began 18 scans and 40 guesses with the bonds half made, and refined the lowest, which it also tried at 24 other places. Another learned potential climbed from 32 copies of the lowest tops. DFT tried 3 of the lowest paths, and a lower one may exist. Moves between sites and conformers are taken to be faster than the step. One calculator jumped between all these structures, which is the likely cause of any warning on its trajectory's energy.", "known_errors": ["Against 15 barriers of small molecules on Ru, Rh, Ir and NiAl, derived from measurements (three are those of functionals that match molecular beams, one of them RPBE), the mean absolute error was 0.41 eV (46% of the mean size) in rev-vdW-DF2, 0.50 (55%) in r²SCAN+rVV10, 0.35 (39%) in optB88-vdW and 0.16 (18%) in RPBE. On average rev-vdW-DF2 put the 7 from the gas 0.56 eV (77%) too low, the 5 splittings on the surface 0.29 eV (31%) too low and the 3 recombinations 0.28 eV (22%) too high. In rev-vdW-DF2, 29 differences between them of over 0.2 eV (0.87 on average) were 58% off, and 86% had the right sign. So rev-vdW-DF2 missed our pass mark (0.2 eV and 25%, with differences under 50% off and 85% right in sign). RPBE met it. Trends between faces are barely tested. No measured case had a halogen, a precursor or a large ligand, or was on Mo or a silicide.", "A random 162 steps were searched again on PET-MAD alone, about three times as hard and from another seed. In rev-vdW-DF2 its top was over 0.1 eV lower (about 14% of a typical barrier) in 24, and that much higher in 11. Only 10 of the lower ones were converged saddles that lead to the products, and those were at most 0.5 eV lower.", "As a test of the program alone, VASP made r²SCAN+rVV10 single points on the same structures for 1099 steps of smaller fragments without spin. Its barriers differed from our DFT code's by a mean 0.004 eV (0.6% of their mean size), and by at most 0.03."], "outcome": "The top is a saddle that was converged on DFT's forces, with a negative curvature along its mode. DFT relaxations from its two sides gave the structures before and after it. Those could stop at 0.05 eV/Å, so either may be a shelf and no true minimum.", "top_above_the_reactants_eV": {"rev-vdW-DF2": 0.21, "r²SCAN+rVV10": 0.28, "optB88-vdW": 0.31, "RPBE": 0.24, "range": "0.10 eV, 38% of their mean size (0.10 eV without RPBE)"}, "reaction_energy_eV": {"rev-vdW-DF2": -0.59, "r²SCAN+rVV10": -0.51, "optB88-vdW": -0.45, "RPBE": -0.48, "range": "0.14 eV, 28% of their mean size (0.14 eV without RPBE)", "signs": "agree"}, "rates": {"about": "By transition-state theory, at kT/h over the highest in free energy of the top and the two sides, with no tunnelling, diffusion or count of equivalent paths. Where two fragments meet, a constant is per site, and is to be multiplied by both coverages. The adsorbate's atoms vibrate harmonically on a rigid slab, with imaginary modes and those under 50 cm⁻¹ raised to that, which understates the entropy of what is loosely bound.", "°C": [200, 300, 400], "forward": {"rev-vdW-DF2_zero_point_change_to_the_top_eV": -0.13, "rev-vdW-DF2_prefactor_over_the_top_at_300_°C_per_s": "7.0e+12", "log10_rate_constant_per_s": {"rev-vdW-DF2": [11.9, 12.1, 12.3], "r²SCAN+rVV10": [11.2, 11.6, 11.8], "optB88-vdW": [10.9, 11.3, 11.6], "RPBE": [11.6, 11.9, 12.1], "range": [1.0, 0.8, 0.7], "range_without_RPBE": [1.0, 0.8, 0.7]}}, "backward": {"rev-vdW-DF2_zero_point_change_to_the_top_eV": 0.02, "rev-vdW-DF2_prefactor_over_the_top_at_300_°C_per_s": "7.4e+12", "log10_rate_constant_per_s": {"rev-vdW-DF2": [4.1, 5.7, 6.7], "r²SCAN+rVV10": [4.3, 5.8, 6.8], "optB88-vdW": [4.5, 6.0, 7.0], "RPBE": [4.9, 6.3, 7.3], "range": [0.8, 0.6, 0.6], "range_without_RPBE": [0.4, 0.3, 0.3]}}}, "in_rev-vdW-DF2": {"apart": {"CHNH2*": "C to 2 Mo; N to 1 Mo", "CNH2*": "C to 4 Mo; N to 1 Mo", "H*": "H to 4 Mo"}, "along_the_path": {"before": {"eV_against_the_top_on_the_structures_mesh": -0.09, "parting_C1–H2_Å": 1.14, "bonded": "C to 4 Mo; N to 1 Mo"}, "top": {"eV_against_the_top_on_the_structures_mesh": 0.0, "parting_C1–H2_Å": 1.42, "bonded": "C to 4 Mo; H to 1 Mo; N to 1 Mo"}, "after": {"eV_against_the_top_on_the_structures_mesh": -0.64, "parting_C1–H2_Å": 2.71, "bonded": "C to 4 Mo; H to 1 Mo; N to 1 Mo"}}, "at_the_top": {"bonds_to_the_slab_Å": {"C1–Mo(s)": [2.24, 2.25, 2.25, 2.3], "H2–Mo(s)": [1.86], "N3–Mo(s)": [2.3]}, "own_bonds_Å": {"C1–N3": 1.46, "N3–H4": 1.03, "N3–H5": 1.03}, "bader_charge_e": -0.84, "bader_charges_e": {"C1": -0.42, "H2": -0.13, "N3": -1.03, "H4": 0.37, "H5": 0.37}, "work_function_eV": {"clean": 4.15, "with_it": 3.67}, "d_band_centre_of_the_bonded_atoms_when_clean_eV": -0.3, "largest_move_of_a_slab_atom_Å": 0.18, "wavenumbers_cm-1": "660i 218 265 368 380 541 620 725 821 989 1082 1554 1564 3293 3388", "structure_Å": "C1 0.00 0.00 0.81; H2 -0.88 -0.88 1.48; N3 0.75 0.74 1.82; H4 1.42 0.22 2.39; H5 0.22 1.42 2.39; Mo(s) 1.44 1.44 -0.26; Mo(s) -1.41 -1.40 -0.22; Mo(s) 1.39 -1.41 -0.27; Mo(s) -1.40 1.40 -0.27"}}, "run_times": ["a search for a fragment's poses with the learned potential PET-MAD (113 atoms): 184 s on 16 vCPUs (Intel Xeon).", "a search for a step's saddles with the learned potential PET-MAD (113 atoms): 648 s on 16 vCPUs (AMD EPYC).", "rev-vdW-DF2 search for a saddle and its ends in our DFT code, with the learned potential PET-MAD choosing the steps, 2 runs (113 atoms): 940 to 1,448 s each on 16 vCPUs (Intel Xeon).", "rev-vdW-DF2 relaxation of a slab in our DFT code (108 atoms): 56 s on 16 vCPUs (AMD EPYC).", "rev-vdW-DF2 single point on a slab in our DFT code, with a search for lower electronic states, 3 runs (108 to 113 atoms): 35 to 473 s each on 16 vCPUs (AMD EPYC, Intel Xeon).", "r²SCAN+rVV10 single point on a slab in our DFT code, with a search for lower electronic states, 2 runs (108 to 113 atoms): 289 to 332 s each on 16 vCPUs (Intel Xeon).", "optB88-vdW single point on a slab in our DFT code, with a search for lower electronic states, 2 runs (108 to 113 atoms): 94 to 247 s each on 16 vCPUs (AMD EPYC, Intel Xeon).", "RPBE single point on a slab in our DFT code, with a search for lower electronic states, 2 runs (108 to 113 atoms): 133 to 180 s each on 16 vCPUs (Intel Xeon).", "searches for saddles and their ends with a learned potential, and not DFT (113 atoms): 28 s on one shared H100.", "rev-vdW-DF2 force constants of an adsorbate by finite differences in our DFT code (113 atoms): 639 s on 16 vCPUs (AMD EPYC)."]}